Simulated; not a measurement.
{"formula": "TiFeCo2", "space_group": "P4/mmm", "property": "relaxed structure and formation energy", "method": {"name": "r²SCAN", "program": "dft", "known_error": "On magnetic metals in our tests, it missed measured formation enthalpies by 0.08 eV per atom and volumes by 2% on average. Its competing phases and elements may have used any of our builds. Put on one zero, their energies agreed within 0.13 meV per atom in nine of ten, but about one magnetic run in fifty ended in another state."}, "notes": ["A learned potential took the relaxation's first steps, and DFT finished it. No distortion of lower symmetry was looked for, except any that an order of spins or orbitals brings, so the crystal may be unstable against one.", "The hull is built from a list of measured and predicted phases of these elements, in the same method. Most of those were relaxed by a learned potential and then loosely by DFT, which in a few left the potential's cell as it was.", "In our tests the cohesive energies of 22 transition metals missed by 0.4 eV per atom on average, and a compound carries its elements' errors in proportion.", "The states at the Fermi level are averaged over about 0.1 eV.", "The formation energy is relative to ω-Ti (lower in r²SCAN than its usual form), ferromagnetic bcc Fe and ferromagnetic fcc Co (lower in r²SCAN than its usual form).", "r²SCAN puts the magnetic metals Cr, Fe and Co too low in energy beside many of their compounds, so one that has been made can seem unstable, most of all where that element is among its competing phases. In our tests, the formation energies of CoSb, Co₂P, Zr₂Co, HfCo₂, FeGe, FeSi and Cr₃Si lay about 0.1 to 0.2 eV per atom above measured ones, but those of Pt's alloys with Cr or Fe (CrPt₃, FePt, FePt₃ and Fe₃Pt) lay about as far below.", "r²SCAN can give a metal moments that are too large, or that the real one lacks, and can choose the wrong order."], "caution": "Some of these results are doubtful; see the notes after them.", "structure": {"cell": {"a": 4.11, "c": 2.914}, "sites": [["Ti", "1a", 0, 0, 0], ["Fe", "1c", 0.5, 0.5, 0], ["Co", "2e", 0, 0.5, 0.5]], "relaxed_in": "r²SCAN", "before_relaxation": {"source": "a calculated one from the Alexandria database", "space_group": "P4/mmm", "cell": {"a": 3.826, "c": 3.281}, "sites": [["Ti", "1a", 0, 0, 0], ["Fe", "1c", 0.5, 0.5, 0], ["Co", "2e", 0, 0.5, 0.5]]}}, "values": {"formation_energy_eV_per_atom": -0.256, "energy_above_hull_meV_per_atom": 57, "cohesive_energy_eV_per_atom": 4.96, "band_gap_eV": 0.0, "states_at_fermi_level_per_eV_per_atom": 0.58, "unenhanced_sommerfeld_coefficient_mJ_per_K2_per_mol_of_atoms": 1.36, "density_g_per_cm3": 7.47, "volume_Å3_per_atom": 12.31, "magnetic_order": "ferromagnetic", "kind_of_order_is_decided_in_this_method": true, "net_moment_μB_per_formula_unit": 5.55, "dimensions_of_bonding": 3, "is_polar": false, "nearest_neighbours_Å": {"Fe–Co": 2.52, "Ti–Co": 2.52}, "neighbours": {"Ti": "8 Co at 2.52 Å, 4 Fe at 2.91 Å and 2 Ti at 2.91 Å", "Fe": "8 Co at 2.52 Å, 4 Ti at 2.91 Å and 2 Fe at 2.91 Å", "Co": "4 Ti at 2.52 Å, 4 Fe at 2.52 Å and 6 Co at 2.91 Å"}, "lowest_mixture_of_other_formulas": [{"formula": "FeCo", "space_group": "Pm-3m", "share_of_atoms": 0.5, "formation_energy_eV_per_atom": -0.219, "structure_is_from": "the Materials Project"}, {"formula": "TiCo", "space_group": "Pm-3m", "share_of_atoms": 0.5, "formation_energy_eV_per_atom": -0.408, "structure_is_from": "the Materials Project"}], "energy_above_that_mixture_meV_per_atom": 57}, "notes_on_the_results": {"notes": ["The crystal's relaxation moved far from the starting structure.", "Another structure of this formula, one built by analogy with a form of TiMnCo₂, in space group Fm-3m, lies 51 meV per atom below the crystal. That structure has a formation energy of −0.307 eV per atom and 12.3 Å³ per atom, and is listed with 4 atoms in its primitive cell. On its own mesh of k-points, that structure's gap is zero in r²SCAN."]}, "run_times": {"relaxation_and_ground_state": ["The learned potential PET-OMat, first guess at the structure, which DFT may not use (4 atoms): 8 s on 4 vCPUs (AMD EPYC).", "r²SCAN single point, 5 runs (4 atoms, spin-polarised): from 7 s (180 k-points) to 28 s (1,024 k-points, light settings) on 4 vCPUs (Intel Xeon), summing to 89 s.", "r²SCAN relaxation, 2 runs (4 atoms, 784 k-points, spin-polarised): 7 s (2 steps) and 16 s (9 steps) on 4 vCPUs (Intel Xeon).", "r²SCAN relaxation, 3 runs (spin-polarised): from 13 s (4 atoms, 4,096 k-points, 4 steps) to 35 s (8 atoms, 8×8×8 k-mesh, 6 steps) on 16 vCPUs (Intel Xeon), summing to 83 s.", "r²SCAN single point, 15 runs (light settings): from 6 s (4 atoms, 882 k-points) to 33 s (8 atoms, 448 k-points, spin-polarised) on 4 vCPUs (Intel Xeon), summing to 3.5 min.", "r²SCAN single point, 4 runs (spin-polarised): from 10 s (8 atoms, 8×8×8 k-mesh, light settings) to 23 s (16 atoms, 256 k-points, light settings) on 16 vCPUs (Intel Xeon), summing to 62 s.", "r²SCAN single point with band energies (4 atoms, 4,096 k-points, bands at 371 k-points, spin-polarised): 9 s on 16 vCPUs (AMD EPYC).", "Together these used 63 vCPU-minutes."]}}